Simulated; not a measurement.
{"series": "Selective deposition: Si(nBu)(OH)₃ [butyltrihydroxysilane] on each surface", "what_changes": "the surface", "about": "These values are gathered from the members' own records, and the series may have further members that aren't given here. A pair of members is compared in the methods that have both. The methods disagree on it if two put it in opposite orders, each by more than any stated margin, and it's otherwise too close to tell if one is within that margin. Signs are counted likewise. A percentage is null where the mean size is within the margin. Agreement between methods doesn't show that they're right.", "quantities": [{"quantity": "the whole molecule's adsorption energy, in eV", "methods_and_checks": ["Plane-wave PAW DFT on slabs in the DFT code. Learned potentials proposed the structures, r²SCAN+rVV10 converged them, and any other method is a single point on those. Energies have no zero-point terms. The fastest of the searched reactions is taken for each member, by transition-state theory at 250 °C and 10 Pa, so its sort can change along the series. No rate can exceed the gas's collisions with a site. A star marks what is bound to the surface, and an amorphous face is one small patch, whose sites may not be typical. A product can fall back until its by-product leaves, or until a further step uses it up, which is assumed to take a second. An H atom that splits off an arriving molecule on a metal is assumed not to return. This method's transition states missed our check against measurements: r²SCAN+rVV10 put 18 of 19, mostly of small molecules on silicon and metals, lower against the gas than experiments do, and was off by 0.38 eV on average (76% of their mean size, or 3.7 decades in a rate at 250 °C), and rev-vdW-DF2 by 0.30 eV (59%). A second check judged r²SCAN+rVV10's mean errors by pass marks that we fixed beforehand. Its measurements are mostly of small molecules, and its desorptions mostly of weakly bound ones, near 200 K. The 55 free-energy barriers to desorption from metals were 22% off, mostly too high, which passes, but is no better than guessing one value for all (rev-vdW-DF2 was 30% off, mostly too low, and misses). Without Au and Ag r²SCAN+rVV10's error is 32%, which would miss. The 31 on bare oxides and graphite were 18% off, which passes (rev-vdW-DF2 was 29% off, and misses). The 20 prefactors of desorption were 1.5 decades off, mostly too high, which only just passes, but is no better than guessing one value for all. The 16 free-energy barriers to a first reaction on metals were 26% off, mostly too low, which misses (rev-vdW-DF2 was 26% off, mostly too low, and misses). The 14 free-energy barriers to a layer's decomposition on metals were 51% off, mostly too high, which misses, and is no better than guessing one value for all (rev-vdW-DF2 was 50% off, and misses). The worst was four times too high, in a perfect layer that left its fragments no free site, and 3 more layers gave no value. The 10 chances that a precursor reacts at a collision were 4.2 decades off, too high in 8, which misses, and is no better than guessing one value for all (rev-vdW-DF2 was 4.0 decades off, too high in 8, and misses). About half of those references are our estimates from the dose that saturates a face, whereas the calculation is for its best site. The 12 chances that H₂ or CH₄ reacts at a collision with a metal were 1.6 decades off, too high in 12, which passes (rev-vdW-DF2 was 1.0 decades off, too high in 10, and passes). The 43 full layers' densities were 27% off, which misses. On metals the outcome was right for 42 of 43 molecules that react on heating, and 18 of 27 that leave whole, which misses. Another 5 of its slowest cases hadn't ended. No rate was checked for a precursor of Mo, Ru or Hf, on a native oxide, or for any precursor on a layer. These are calculated steps on ideal slabs, and no forecast of whether or where a film grows, even where the methods agree. A rule that we built on such steps called 22 of 50 published cases of selective deposition rightly (44%), where always saying “no selectivity” gets 25."], "members": [{"member": "amorphous Al₂O₃ with 7.2 OH per nm²", "r²SCAN+rVV10": -2.05, "rev-vdW-DF2": -1.86, "optB88-vdW": -2.11, "HSE06-D3(BJ)": -2.05, "ωB97M-V": -2.02}, {"member": "amorphous SiO₂ with 4.1 OH per nm²", "r²SCAN+rVV10": -1.39, "rev-vdW-DF2": -1.3, "optB88-vdW": -1.59, "HSE06-D3(BJ)": -1.47, "ωB97M-V": -1.37}, {"member": "amorphous Si₃N₄ with 4.3 NH₂ and 4.3 NH per nm²", "r²SCAN+rVV10": -1.44, "rev-vdW-DF2": -1.32, "optB88-vdW": -1.54, "HSE06-D3(BJ)": -1.54, "ωB97M-V": -1.42}, {"member": "bare Cu(111)", "note": "The bound molecule comes within 2.8 Å of its periodic image, so its energy includes that contact.", "r²SCAN+rVV10": -1.12, "rev-vdW-DF2": -0.82, "optB88-vdW": -0.99}, {"member": "bare Mo(110)", "r²SCAN+rVV10": -2.02, "rev-vdW-DF2": -1.74, "optB88-vdW": -1.74}, {"member": "bare Ru(0001)", "r²SCAN+rVV10": -1.7, "rev-vdW-DF2": -1.33, "optB88-vdW": -1.43}, {"member": "bare TiN(100)", "r²SCAN+rVV10": -2.17, "rev-vdW-DF2": -1.76, "optB88-vdW": -1.92}, {"member": "bare W(110)", "note": "The bound molecule has a bond far longer than in the gas (Si–O, by 23%), so it's only loosely called whole.", "r²SCAN+rVV10": -2.2, "rev-vdW-DF2": -1.84, "optB88-vdW": -1.8}, {"member": "methylated amorphous SiO₂ (a model of SiOCH), with 2.8 Si–CH₃ and 1.4 OH per nm²", "r²SCAN+rVV10": -1.12, "rev-vdW-DF2": -1.06, "optB88-vdW": -1.37, "HSE06-D3(BJ)": -1.23, "ωB97M-V": -1.17}]}, {"quantity": "the energy of the fastest reaction's top, from the reactants, in eV"}, {"quantity": "the fastest reaction's barrier from the bound molecule, in eV", "methods_and_checks": ["Plane-wave PAW DFT on slabs in the DFT code. Learned potentials proposed the structures, r²SCAN+rVV10 converged them, and any other method is a single point on those. Energies have no zero-point terms. The fastest of the searched reactions is taken for each member, by transition-state theory at 250 °C and 10 Pa, so its sort can change along the series. No rate can exceed the gas's collisions with a site. A star marks what is bound to the surface, and an amorphous face is one small patch, whose sites may not be typical. A product can fall back until its by-product leaves, or until a further step uses it up, which is assumed to take a second. An H atom that splits off an arriving molecule on a metal is assumed not to return. This method's transition states missed our check against measurements: r²SCAN+rVV10 put 18 of 19, mostly of small molecules on silicon and metals, lower against the gas than experiments do, and was off by 0.38 eV on average (76% of their mean size, or 3.7 decades in a rate at 250 °C), and rev-vdW-DF2 by 0.30 eV (59%). A second check judged r²SCAN+rVV10's mean errors by pass marks that we fixed beforehand. Its measurements are mostly of small molecules, and its desorptions mostly of weakly bound ones, near 200 K. The 55 free-energy barriers to desorption from metals were 22% off, mostly too high, which passes, but is no better than guessing one value for all (rev-vdW-DF2 was 30% off, mostly too low, and misses). Without Au and Ag r²SCAN+rVV10's error is 32%, which would miss. The 31 on bare oxides and graphite were 18% off, which passes (rev-vdW-DF2 was 29% off, and misses). The 20 prefactors of desorption were 1.5 decades off, mostly too high, which only just passes, but is no better than guessing one value for all. The 16 free-energy barriers to a first reaction on metals were 26% off, mostly too low, which misses (rev-vdW-DF2 was 26% off, mostly too low, and misses). The 14 free-energy barriers to a layer's decomposition on metals were 51% off, mostly too high, which misses, and is no better than guessing one value for all (rev-vdW-DF2 was 50% off, and misses). The worst was four times too high, in a perfect layer that left its fragments no free site, and 3 more layers gave no value. The 10 chances that a precursor reacts at a collision were 4.2 decades off, too high in 8, which misses, and is no better than guessing one value for all (rev-vdW-DF2 was 4.0 decades off, too high in 8, and misses). About half of those references are our estimates from the dose that saturates a face, whereas the calculation is for its best site. The 12 chances that H₂ or CH₄ reacts at a collision with a metal were 1.6 decades off, too high in 12, which passes (rev-vdW-DF2 was 1.0 decades off, too high in 10, and passes). The 43 full layers' densities were 27% off, which misses. On metals the outcome was right for 42 of 43 molecules that react on heating, and 18 of 27 that leave whole, which misses. Another 5 of its slowest cases hadn't ended. No rate was checked for a precursor of Mo, Ru or Hf, on a native oxide, or for any precursor on a layer. These are calculated steps on ideal slabs, and no forecast of whether or where a film grows, even where the methods agree. A rule that we built on such steps called 22 of 50 published cases of selective deposition rightly (44%), where always saying “no selectivity” gets 25."], "members": [{"member": "amorphous Al₂O₃ with 7.2 OH per nm²", "note": "O–H* + Si(nBu)(OH)₃ → O–Si(nBu)(OH)₂* + H₂O. One of its bonds parts where no saddle was located, so its saddle is that of another stage. Its top is that of an earlier step, on the one way that DFT traced back from its path's start, and another way might be lower. Another reaction is quicker, but mostly turns back (Si(nBu)(OH)₃ → C₄H₁₁O₃Si* + H*, by O–H scission).", "r²SCAN+rVV10": 1.2, "rev-vdW-DF2": 1.22, "optB88-vdW": 1.27, "HSE06-D3(BJ)": 1.26, "ωB97M-V": 1.27}, {"member": "amorphous SiO₂ with 4.1 OH per nm²", "note": "Si(nBu)(OH)₃ → C₄H₁₁O₃Si* + H*, by O–H scission, opening one of the face's Si–O bonds. ", "r²SCAN+rVV10": 0.94, "rev-vdW-DF2": 1.02, "optB88-vdW": 1.07, "HSE06-D3(BJ)": 0.96, "ωB97M-V": 0.99}, {"member": "amorphous Si₃N₄ with 4.3 NH₂ and 4.3 NH per nm²", "note": "Si(nBu)(OH)₃ → C₄H₁₁O₃Si* + H*, by O–H scission, opening one of the face's Si–N bonds.", "r²SCAN+rVV10": 1.04, "rev-vdW-DF2": 0.94, "optB88-vdW": 0.99, "HSE06-D3(BJ)": 1.03, "ωB97M-V": 1.07}, {"member": "bare Cu(111)", "note": "Si(nBu)(OH)₃ → C₄H₁₁O₃Si* + H*, by O–H scission. The bound molecule comes within 2.8 Å of its periodic image, so its energy includes that contact.", "rev-vdW-DF2": 0.98, "optB88-vdW": 1.03}, {"member": "bare Mo(110)", "note": "Si(nBu)(OH)₃ → C₄H₁₁O₃Si* + H*, by O–H scission.", "r²SCAN+rVV10": 0.45, "rev-vdW-DF2": 0.44, "optB88-vdW": 0.38}, {"member": "bare Ru(0001)", "note": "Si(nBu)(OH)₃ → C₄H₁₁O₃Si* + H*, by O–H scission.", "r²SCAN+rVV10": 0.48, "rev-vdW-DF2": 0.47, "optB88-vdW": 0.53}, {"member": "bare TiN(100)", "note": "Si(nBu)(OH)₃ → C₄H₁₁O₃Si* + H*, by O–H scission, with the H going to the face's N.", "optB88-vdW": 0.48}, {"member": "bare W(110)", "note": "Si(nBu)(OH)₃ → C₄H₁₁O₃Si* + H*, by O–H scission. The bound molecule has a bond far longer than in the gas (Si–O, by 23%), so it's only loosely called whole.", "rev-vdW-DF2": 0.61, "optB88-vdW": 0.55}, {"member": "methylated amorphous SiO₂ (a model of SiOCH), with 2.8 Si–CH₃ and 1.4 OH per nm²", "note": "Si(nBu)(OH)₃ → C₄H₁₁O₃Si* + H*, by O–H scission, opening one of the face's Si–O bonds.", "r²SCAN+rVV10": 0.86, "rev-vdW-DF2": 0.99, "optB88-vdW": 1.02, "HSE06-D3(BJ)": 0.88, "ωB97M-V": 0.96}]}, {"quantity": "the fastest reaction's effective free-energy barrier G at 250 °C and 10 Pa, in eV, such that its rate for a site is (kT/h) exp(−G/kT)", "methods_and_checks": ["Plane-wave PAW DFT on slabs in the DFT code. Learned potentials proposed the structures, r²SCAN+rVV10 converged them, and any other method is a single point on those. Energies have no zero-point terms. The fastest of the searched reactions is taken for each member, by transition-state theory at 250 °C and 10 Pa, so its sort can change along the series. No rate can exceed the gas's collisions with a site. A star marks what is bound to the surface, and an amorphous face is one small patch, whose sites may not be typical. A product can fall back until its by-product leaves, or until a further step uses it up, which is assumed to take a second. An H atom that splits off an arriving molecule on a metal is assumed not to return. This method's transition states missed our check against measurements: r²SCAN+rVV10 put 18 of 19, mostly of small molecules on silicon and metals, lower against the gas than experiments do, and was off by 0.38 eV on average (76% of their mean size, or 3.7 decades in a rate at 250 °C), and rev-vdW-DF2 by 0.30 eV (59%). A second check judged r²SCAN+rVV10's mean errors by pass marks that we fixed beforehand. Its measurements are mostly of small molecules, and its desorptions mostly of weakly bound ones, near 200 K. The 55 free-energy barriers to desorption from metals were 22% off, mostly too high, which passes, but is no better than guessing one value for all (rev-vdW-DF2 was 30% off, mostly too low, and misses). Without Au and Ag r²SCAN+rVV10's error is 32%, which would miss. The 31 on bare oxides and graphite were 18% off, which passes (rev-vdW-DF2 was 29% off, and misses). The 20 prefactors of desorption were 1.5 decades off, mostly too high, which only just passes, but is no better than guessing one value for all. The 16 free-energy barriers to a first reaction on metals were 26% off, mostly too low, which misses (rev-vdW-DF2 was 26% off, mostly too low, and misses). The 14 free-energy barriers to a layer's decomposition on metals were 51% off, mostly too high, which misses, and is no better than guessing one value for all (rev-vdW-DF2 was 50% off, and misses). The worst was four times too high, in a perfect layer that left its fragments no free site, and 3 more layers gave no value. The 10 chances that a precursor reacts at a collision were 4.2 decades off, too high in 8, which misses, and is no better than guessing one value for all (rev-vdW-DF2 was 4.0 decades off, too high in 8, and misses). About half of those references are our estimates from the dose that saturates a face, whereas the calculation is for its best site. The 12 chances that H₂ or CH₄ reacts at a collision with a metal were 1.6 decades off, too high in 12, which passes (rev-vdW-DF2 was 1.0 decades off, too high in 10, and passes). The 43 full layers' densities were 27% off, which misses. On metals the outcome was right for 42 of 43 molecules that react on heating, and 18 of 27 that leave whole, which misses. Another 5 of its slowest cases hadn't ended. No rate was checked for a precursor of Mo, Ru or Hf, on a native oxide, or for any precursor on a layer. These are calculated steps on ideal slabs, and no forecast of whether or where a film grows, even where the methods agree. A rule that we built on such steps called 22 of 50 published cases of selective deposition rightly (44%), where always saying “no selectivity” gets 25."], "members": [{"member": "amorphous Al₂O₃ with 7.2 OH per nm²", "note": "O–H* + Si(nBu)(OH)₃ → O–Si(nBu)(OH)₂* + H₂O. One of its bonds parts where no saddle was located, so its saddle is that of another stage. Its top is that of an earlier step, on the one way that DFT traced back from its path's start, and another way might be lower. Another reaction is quicker, but mostly turns back (Si(nBu)(OH)₃ → C₄H₁₁O₃Si* + H*, by O–H scission). In r²SCAN+rVV10 that rate is 10^1.6 s⁻¹.", "r²SCAN+rVV10": 1.19, "rev-vdW-DF2": 1.23, "optB88-vdW": 1.26, "HSE06-D3(BJ)": 1.24, "ωB97M-V": 1.26}, {"member": "amorphous SiO₂ with 4.1 OH per nm²", "note": "Si(nBu)(OH)₃ → C₄H₁₁O₃Si* + H*, by O–H scission, opening one of the face's Si–O bonds. No value is given, since a reaction is crossed far faster than any lasts, so that the rate would rest on what happens next."}, {"member": "amorphous Si₃N₄ with 4.3 NH₂ and 4.3 NH per nm²", "note": "Si(nBu)(OH)₃ → C₄H₁₁O₃Si* + H*, by O–H scission, opening one of the face's Si–N bonds. In r²SCAN+rVV10 that rate is 10^-0.6 s⁻¹.", "r²SCAN+rVV10": 1.42, "optB88-vdW": 1.27, "HSE06-D3(BJ)": 1.32, "ωB97M-V": 1.48}, {"member": "bare Cu(111)", "note": "Si(nBu)(OH)₃ → C₄H₁₁O₃Si* + H*, by O–H scission. In r²SCAN+rVV10 that rate is 10^1.7 s⁻¹. By r²SCAN+rVV10 at 250 °C its H could return within a second, so its rate holds only if that H is carried off. The bound molecule comes within 2.8 Å of its periodic image, so its energy includes that contact.", "r²SCAN+rVV10": 1.18, "rev-vdW-DF2": 1.55, "optB88-vdW": 1.42}, {"member": "bare Mo(110)", "note": "Si(nBu)(OH)₃ → C₄H₁₁O₃Si* + H*, by O–H scission. In r²SCAN+rVV10 that rate is 10^4.3 s⁻¹."}, {"member": "bare Ru(0001)", "note": "Si(nBu)(OH)₃ → C₄H₁₁O₃Si* + H*, by O–H scission. In r²SCAN+rVV10 that rate is 10^4.3 s⁻¹."}, {"member": "bare TiN(100)", "note": "Si(nBu)(OH)₃ → C₄H₁₁O₃Si* + H*, by O–H scission, with the H going to the face's N. No value is given, since a reaction is crossed far faster than any lasts, so that the rate would rest on what happens next."}, {"member": "bare W(110)", "note": "Si(nBu)(OH)₃ → C₄H₁₁O₃Si* + H*, by O–H scission. In r²SCAN+rVV10 that rate is 10^4.3 s⁻¹. The bound molecule has a bond far longer than in the gas (Si–O, by 23%), so it's only loosely called whole."}, {"member": "methylated amorphous SiO₂ (a model of SiOCH), with 2.8 Si–CH₃ and 1.4 OH per nm²", "note": "Si(nBu)(OH)₃ → C₄H₁₁O₃Si* + H*, by O–H scission, opening one of the face's Si–O bonds. No value is given, since a reaction is crossed far faster than any lasts, so that the rate would rest on what happens next."}]}]}